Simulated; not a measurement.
{"formula": "Ba6RhAs2Br3", "space_group": "C2/m", "property": "orbital make-up of the electronic states", "method": {"name": "r²SCAN+rVV10, with Löwdin's projections of the states", "program": "our DFT code", "known_error": "In our tests on 61 crystals, our DFT code and VASP agreed within 0.05 eV on a centre and 1 point on a share nine times in ten, but another choice of orbitals often changes a share by 10 to 60% of itself, and typically moves a centre by 0.1 eV, or by 0.3 for an early metal's d and 0.7 for a metal's p."}, "notes": ["Our DFT code projects the states on free atoms' orbitals, made orthogonal by Löwdin's method, and our own script averages over energy, so counts and shares are approximate.", "A shell's centre is the mean energy of the middle 80% of its filled states, over all its element's atoms, and its marks are the means around their 10% and 90% points. Its count includes its share of the bonds, so a formally empty shell has one too.", "Energies are from the valence-band top, and states are counted down to −12 eV, or −17 for Ba 5p, As 4s, As 4p and Br 4p. A shell may have gaps between its marks, so its centre is a mean and needn't be a level. Weight in a distant band can pull a mark far out, and the centre too.", "The shares of the highest filled and the lowest empty state are means over any states that are degenerate with them. Those within 0.3 eV can differ, since a flatter band nearby can outweigh that state.", "The rest of the states lies in shells that aren't named, such as most elements' outer s, or in no orbital, as between the atoms. Most metals' empty p shells aren't projected on, so their neighbours' counts and shares take in part of that weight.", "The empty d shell of Ba is projected on for the shares, and not for the counts.", "The d shell of Ba is wide enough to take in part of the neighbours' states, so its weight in the filled states can be too high.", "These states are calculated without spin–orbit coupling, which would split Ba 5p and Br 4p.", "The remaining notes are on the crystal's structure and ground state.", "In our tests on compounds of Rh, Ir, Pd, Pt or Au with oxygen or a halogen, the gap in r²SCAN+rVV10 was typically 30 to 50% narrower than HSE06's, which may itself be too wide."], "structure": {"cell": {"a": 8.068, "b": 13.973, "c": 8.262, "beta": 109.03}, "sites": [["Ba", "4i", 0.2485, 0, 0.7859], ["Ba", "8j", 0.2318, 0.1602, 0.2148], ["Rh", "2a", 0, 0, 0], ["As", "4g", 0, 0.3334, 0], ["Br", "2d", 0, 0.5, 0.5], ["Br", "4h", 0, 0.1686, 0.5]], "relaxed_in": "r²SCAN+rVV10", "starting_structure": "a calculated one from the Alexandria database"}, "values": {"filled_shells": {"Ba 5p": {"electrons_per_atom": 6.0, "centre_eV": -12.84, "lower_mark_eV": -13.1, "upper_mark_eV": -12.6}, "Rh 4d": {"electrons_per_atom": 9.2, "centre_eV": -0.56, "lower_mark_eV": -0.8, "upper_mark_eV": -0.4}, "As 4s": {"electrons_per_atom": 1.8, "centre_eV": -8.29, "lower_mark_eV": -9.8, "upper_mark_eV": -8.2}, "As 4p": {"electrons_per_atom": 5.0, "centre_eV": -0.37, "lower_mark_eV": -1.2, "upper_mark_eV": 0.0}, "Br 4p": {"electrons_per_atom": 5.8, "centre_eV": -4.1, "lower_mark_eV": -4.4, "upper_mark_eV": -3.9}}, "shares_within_0.3_eV_of_the_valence_band_top_percent": {"As 4p": 52, "Ba 5d": 28, "Rh 4d": 4, "Br 4p": 1, "the rest": 14}, "shares_within_0.3_eV_of_the_conduction_band_bottom_percent": {"Ba 5d": 76, "As 4p": 3, "Rh 4d": 3, "Br 4p": 1, "the rest": 16}, "shares_of_the_highest_filled_state_percent": {"As 4p": 69, "Ba 5d": 26, "Br 4p": 2, "Rh 4d": 1, "the rest": 3}, "shares_of_the_lowest_empty_state_percent": {"Ba 5d": 78, "As 4p": 3, "Rh 4d": 3, "the rest": 17}}, "ground_state": {"method": "r²SCAN+rVV10", "program": "our DFT code", "energy_above_hull_meV_per_atom": 0, "magnetic_order": "none"}, "notes_on_the_results": {"notes": ["The highest energy at which Ba 5p holds most of the states is −12.59 eV, and the next band begins 4.20 eV above that."]}, "run_times": {"this_property": ["Our DFT code, r²SCAN+rVV10 single point with density of states, 2 runs (12 atoms, 4×4×4 k-mesh, 567-point k-mesh for the density of states): 44 s to 1.8 min each on 16 vCPUs.", "Of these, the runs added for the analysis of the shells (methods run: r²SCAN+rVV10) used 12 vCPU-minutes.", "Of these, the runs added for the analysis of the band edges (methods run: r²SCAN+rVV10) used 29 vCPU-minutes.", "A calculation may also rest on runs that weren't added for it."]}}